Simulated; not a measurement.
{"property": "capture of carriers at a defect's level", "host": "rutile SnO₂", "formula": "SnO2", "space_group": "P4_2/mnm", "defect": "C on a site of O", "symbol": "C_O", "level": "(+5/+4)", "method": "Every value is calculated by DFT, and not measured, in our plane-wave PAW DFT code. Each is under its method's name: the screened hybrid HSE06; DD-r²SCAN, which is r²SCAN with a share of 1/ε∞ = 0.243 of unscreened exact exchange; the middle-range hybrid HISS; or plain r²SCAN, whose gap is too narrow. The cell has 120 sites, on r²SCAN's lattice, with one mean-value k-point and smooth cutoffs centred on 510 eV (HSE06 and HISS) and 540 eV (DD-r²SCAN and r²SCAN). Each charge's start came from a search of many sites, shapes and spins in r²SCAN and HSE06, on an earlier build. HSE06 relaxed those starts. To find two states that a downhill path joins, one charge's structure is then given the other charge and relaxed. Each method relaxed both states at those spins, and followed each along the line through the minima, with closed shells kept unpolarised. Lower electronic states were searched for at both minima's structures, and not at the other points. The points take a looser SCF tolerance than the default, which moved a test's energy by under 0.2 meV. Where the carrier leaves its orbital on the defect, the difference of the two curves is extended as a straight line. Levels have Kumagai and Oba's correction (Phys. Rev. B 89, 195205), and count from that method's own band edges. The ions beyond the cell are added, as a second vibration that a point charge displaces, to the relaxation energies, Huang–Rhys factors, light, barriers and cross-sections. Cross-sections follow Alkauskas, Yan and Van de Walle (Phys. Rev. B 90, 075202), on each method's anharmonic curves. All take HSE06's electron–phonon coupling with the bands within 26 meV of the edge, uncorrected for the cell's charge, and a point charge's Sommerfeld factor at HSE06's harmonic mean mass. That analysis is by our own code. There is no spin–orbit coupling, dispersion term, vibrational entropy or narrowing of the gap by vibrations.", "lab_check": {"result": "This kind missed most of the marks that were set before it was compared with measurements. Only its levels passed. The figures are HSE06's, mostly for Si, Ge and GaN, and no gate oxide or silicon nitride was checked.", "levels": "Passed in HSE06 and DD-r²SCAN, and missed in the other two. 55 of 57 were found, and missed by 0.13 eV on average (10% of the gap), and by up to 0.67. DD-r²SCAN's missed by 0.13, HISS's by 0.18 and r²SCAN's by 0.28. Differences within a host missed by 0.14 eV, which is 90% of their mean size, though those over 0.2 eV had the right sign in 93% of pairs. The only three in oxides (Ga₂O₃ and ZnO) were all about 0.4 eV too shallow (34 to 71% of their depth). HSE06's gaps of GaN and AlN are 8% too narrow, and the other hybrids' 5 to 16% too wide. Oxides' gaps may be further off.", "relaxation_energies": "Missed. 20 were too large by 0.17 eV on average (53% of the measured mean), as an offset and not a factor, and the other hybrids' were larger still. In GaN about 0.07 eV of that comes from how the measured ones are defined. Changes within a host were good to 28%, and those over 0.1 eV had the right sign in 96% of pairs. Ten phonon energies were 37% too low, largely as they leave out the ions beyond the cell.", "light": "Missed. All 16 energies were too low, by 0.45 eV on average (17%; DD-r²SCAN's missed by 12% and HISS's by 11%) and by up to 1.3 in ZnO, though changes over 0.2 eV within a host all had the right sign. Ten widths in GaN were within 11% on average, but their order was unreliable.", "cross_sections": "Missed badly. 30 of 44 got a value. The 16 that release under three times their relaxation energy were off by a median factor of 10, and by up to 10⁵. The other 14 were off by a median factor of about 6,000, and by up to 10¹⁰ or more, nearly all too low, as were all 7 at attractive centres.", "barriers": "Missed. The cross-sections' own had a value for only 11, which missed by 0.02 eV on average, or as much as their size. Of the 16 classical barriers on the curves, 8 were under 0.1 eV, and the rest were 0.12 to 2.3 eV. So a high barrier or a small cross-section here doesn't show that the real capture is slow."}, "known_error": "A random sample, of 69 levels of 25 defects, was repeated in HSE06 in a cell about twice as large, at one k-point. In gaps over 2 eV the levels moved by 0.3% of the gap on average, the relaxation energies by 1.5% of their mean and the barriers by 5% of theirs. In narrower gaps those were 1.3%, 7% and 27%, the last mostly in a few cases. Cross-sections typically moved under twofold, but at worst by over 10⁵ (in Ge). By the later, fuller set of those repeats, about one in nine distances between the minima, and one in seven Huang–Rhys factors, moved by 10% or more. Searching 26 crossings in all coordinates changed their barriers by about 20% of their mean, and lowered 5 by over 0.1 eV. In a small cell, VASP's HSE06 repeated 172 sums of the two relaxation energies to 0.3% of their mean in the wider gaps, and to 0.5% in the narrower. In one more it ended in another electronic state, and was 55% higher. A barrier that rests on an extended curve is rough. Searching 61 defects again, with three times the random moves, found a lower state at 7 of their 183 stable charges (4%).", "definitions": "Q is the mass-weighted distance along the straight line from the higher charge's minimum (x = 0) to the lower's (x = 1). A charge's relaxation energy is its energy at the other's structure above its own minimum. Its phonon energy is from the cell's curvature along Q about that minimum, and its Huang–Rhys factor counts the phonons in its relaxation. A barrier on the curves is the least classical energy at which the two states meet, with the carrier at its band's edge. Tunnelling or a crossing off the line can make a real activation energy far lower, and a repulsive centre's field adds to it. Marcus's is (released − λ)²/4λ, for the mean relaxation energy λ, where the two are within twofold. A capture is inverted if it releases more than the final charge's relaxation energy. Light's energies are vertical ones, between the level and that band's edge. They're given where they lie in the gap and both charges keep the carrier on the defect, and don't show that it glows. A width is at half height, for a Gaussian. It takes one vibration along the line for all those in the cell, and so is narrower than they would give wherever soft and stiff ones both take part. A cross-section is for direct capture by many phonons alone, into one final structure, and is the coefficient over √(3kT/m), with the density-of-states mass. It leaves out capture through excited or hydrogen-like states, other vibrations, Auger capture and light, so a real one can be far larger. The carrier is taken to be in its band, though many oxides trap holes by themselves. A host's atom between the sites, with an empty site beside it, has sometimes just swung aside by about 1 Å, with its bonds whole. A small v is a vacancy.", "notes_with_values_in_HSE06_unless_they_name_another_method": ["Some of these results are doubtful; see the notes after them."], "band_gap_eV": {"HSE06": 2.86, "DD-r²SCAN": 3.99, "HISS": 4.05, "r²SCAN": 1.78}, "level_above_valence_band_eV": {"HSE06": 0.69, "DD-r²SCAN": 1.31, "HISS": 1.38, "r²SCAN": -0.18}, "distance_between_the_minima_u½Å": {"HSE06": 4.64, "DD-r²SCAN": 4.61, "HISS": 4.92, "r²SCAN": 4.22}, "longest_move_of_an_atom_Å": {"HSE06": 0.35, "DD-r²SCAN": 0.36, "HISS": 0.4, "r²SCAN": 0.31}, "part_of_each_relaxation_energy_from_ions_beyond_the_cell_eV": 0.28, "states": [{"charge": 5, "net_spin_μB": 1, "structure_in_HSE06": "One C lies between the sites, with 3 O at 1.35 to 1.36 Å. A 3-fold site of O is empty, 2.01 Å from the C.", "relaxation_is_a_rough_one_from_an_extended_curve_in": "r²SCAN", "relaxation_energy_eV": {"HSE06": 1.74, "DD-r²SCAN": 1.88, "HISS": 2.04, "r²SCAN": 1.53}, "phonon_energy_meV": {"HSE06": 23, "DD-r²SCAN": 25, "HISS": 25, "r²SCAN": 23}, "Huang_Rhys_factor": {"HSE06": 67.0, "DD-r²SCAN": 68.0, "HISS": 74.0, "r²SCAN": 58.0}}, {"charge": 4, "net_spin_μB": 0, "structure_in_HSE06": "One C lies between the sites, with 3 O at 1.40 to 1.43 Å and 1 Sn at 2.31 Å. A 3-fold site of O is empty, 1.85 Å from the C. Of the host's other atoms, these have drawn apart: O–Sn from 2.07 to 2.89 Å.", "relaxation_energy_eV": {"HSE06": 1.3, "DD-r²SCAN": 1.5, "HISS": 1.71, "r²SCAN": 1.13}, "phonon_energy_meV": {"HSE06": 31, "DD-r²SCAN": 32, "HISS": 33, "r²SCAN": 29}, "Huang_Rhys_factor": {"HSE06": 37.0, "DD-r²SCAN": 42.0, "HISS": 47.0, "r²SCAN": 32.0}}], "electron_capture": {"reaction": "C_O(+5) + e⁻ → C_O(+4)", "centre": "attractive", "energy_released_eV": {"HSE06": 2.17, "DD-r²SCAN": 2.68, "HISS": 2.67, "r²SCAN": 1.96}, "barrier_rests_on_an_extended_curve_in": "HSE06, DD-r²SCAN and r²SCAN", "barrier_on_the_curves_eV": {"HSE06": "0.2 to 0.4, by where the extension begins", "DD-r²SCAN": "0.3 to 0.6, by where the extension begins", "HISS": "not found, as the level stops moving", "r²SCAN": "0.2 to 0.4, by where the extension begins"}, "Marcus's_barrier_eV": {"HSE06": 0.07, "DD-r²SCAN": 0.14, "HISS": 0.08, "r²SCAN": 0.08}, "emitted_light_eV": {"HSE06": 0.87, "DD-r²SCAN": 1.18, "HISS": 0.96, "r²SCAN": 0.83}, "its_width_at_0_K_eV": {"HSE06": 0.38, "DD-r²SCAN": 0.41, "HISS": 0.41, "r²SCAN": 0.38}, "no_cross_section": "The curves give none."}, "hole_capture": {"reaction": "C_O(+4) + h⁺ → C_O(+5)", "centre": "repulsive", "energy_released_eV": {"HSE06": 0.69, "DD-r²SCAN": 1.31, "HISS": 1.38, "r²SCAN": -0.18}, "barrier_on_the_curves_eV": {"DD-r²SCAN": 0.05, "HISS": 0.07}, "Marcus's_barrier_eV": {"HSE06": 0.11, "DD-r²SCAN": 0.02, "HISS": 0.03, "r²SCAN": 0.43}, "absorbed_light_that_frees_the_carrier_eV": {"HSE06": 1.99, "DD-r²SCAN": 2.81, "HISS": 3.09, "r²SCAN": 0.94}, "doubts_on_the_cross_section": "In DD-r²SCAN and HISS the curves cross close to the minimum at which the coupling was taken, where a coupling that is linear in the move vanishes, so the cross-section may be off tenfold or more, mostly by being too small. A point charge overstates the repulsion of so heavy or weakly screened a carrier.", "direct_multiphonon_cross_section_at_300_K_cm²": {"HSE06": "under 1e-24", "DD-r²SCAN": "under 1e-24", "HISS": "under 1e-24", "r²SCAN": "under 1e-24"}, "in_HSE06": {"coupling_eV_per_u½Å": 0.04, "coupling_taken_at": "C_O(+4)", "Sommerfeld_factor_at_300_K": 9.3e-11}}, "agreement_between_methods": {"the_level_lies": {"in the gap's lower half": "HSE06, DD-r²SCAN and HISS", "outside the gap": "r²SCAN"}, "the_electron's_capture_is": {"inverted": "HSE06, DD-r²SCAN, HISS and r²SCAN"}, "the_hole's_capture_is": {"not inverted": "HSE06, DD-r²SCAN, HISS and r²SCAN"}, "range_of_λ_among_the_hybrids_as_percent_of_its_mean": 21}, "atoms_in_HSE06": {"orbital_that_takes_the_carrier": "By Löwdin's projections at x = 0.5 and one k-point, which can make like atoms differ, it has 33% on C1 (mostly p), 11% on O3 (mostly p), 9% on Sn3 (mostly p) and 9% on O1 (mostly p), and 5% on the half of the atoms that is furthest from the defect.", "bonds_and_near_distances_that_change_most_Å_from_+5_to_+4": ["Sn3–C1 2.808 → 2.309", "Sn5–O3 2.489 → 2.268", "Sn4–O3 2.288 → 2.094", "Sn3–O3 2.238 → 2.407", "O1–Sn2 2.157 → 2.082", "Sn3–O7 1.920 → 1.989"], "columns": "atom | place at x = 0, in Å from the defect's middle | move to x = 1, in Å | moments at x = 0 and 1, in μB | Bader charges likewise", "nearest_atoms": ["C1 | 0.80 0.48 -0.36 | -0.02 -0.32 0.02 | 0.43 0.00 | 1.71 1.17", "O1 | -0.09 1.31 -0.95 | -0.01 -0.19 0.08 | 0.12 0.00 | -1.25 -1.23", "O2 | 1.78 1.22 0.22 | -0.02 -0.22 0.03 | 0.06 0.00 | -1.25 -1.22", "O3 | 1.33 -0.59 -1.00 | 0.17 -0.01 -0.31 | 0.11 0.00 | -1.25 -1.22", "Sn1 | -1.83 0.54 2.09 | -0.02 -0.02 0.01 | 0.03 0.00 | 2.56 2.56", "Sn2 | -2.00 0.41 -1.39 | 0.02 -0.02 0.01 | 0.02 0.00 | 2.57 2.58", "Sn3 | 0.79 -2.20 0.46 | -0.09 0.21 0.02 | 0.04 0.00 | 2.55 2.41", "O4 | -2.52 1.26 0.33 | -0.03 -0.02 0.01 | 0.00 0.00 | -1.26 -1.27", "Sn4 | 3.32 0.49 -1.33 | -0.04 0.01 -0.01 | 0.03 0.00 | 2.59 2.61", "O5 | 1.56 -1.02 1.92 | 0.13 -0.07 0.14 | 0.02 0.00 | -1.28 -1.30", "O6 | 2.14 1.37 -2.79 | 0.06 0.09 -0.07 | 0.01 0.00 | -1.28 -1.29", "Sn5 | 0.57 -1.99 -2.91 | 0.03 0.04 0.02 | 0.01 0.00 | 2.61 2.64", "O7 | 2.25 -3.45 0.35 | -0.10 0.09 0.01 | 0.00 0.00 | -1.30 -1.30"]}, "curves_in_HSE06": {"columns": "x | Q in u½Å | the cell's energy in eV above its own minimum, of C_O(+5) | of C_O(+4). Brackets mark a point that the curve leaves out, as one charge's electrons are changing their state there or before it, and a dash one that wasn't obtained.", "points": ["-1.29 | -6.00 | 2.608 | (3.775)", "-0.96 | -4.47 | 1.407 | (2.590)", "-0.65 | -3.01 | 0.617 | (1.840)", "-0.32 | -1.49 | 0.145 | (1.358)", "0.00 | 0.00 | 0.000 | 1.021", "0.25 | 1.16 | 0.085 | 0.741", "0.50 | 2.32 | 0.345 | 0.420", "0.75 | 3.48 | 0.798 | 0.129", "1.00 | 4.64 | 1.456 | 0.000", "1.27 | 5.90 | (2.178) | 0.209", "1.45 | 6.74 | – | 0.625", "1.66 | 7.68 | – | 1.425", "1.86 | 8.61 | – | 2.629"]}, "host_crystal": {"primitive_cell_Å": ["0.0000 0.0000 3.2007", "4.7596 0.0000 0.0000", "0.0000 4.7596 0.0000"], "supercell_matrix": [[-2, 2, -1], [2, -1, -2], [-2, -2, 1]], "nearest_image_Å": 12.4, "means_over_directions_in_r²SCAN": {"optical_permittivity": 4.12, "static_permittivity": 11.2, "mean_longitudinal_optical_phonon_meV": 79}, "masses_of_one_band_and_valley_in_HSE06": {"electron": {"density_of_states": 0.23, "harmonic_mean": 0.23}, "hole": {"density_of_states": 1.4, "harmonic_mean": 1.4}}}, "notes_on_the_results": {"notes_with_values_in_HSE06_unless_they_name_another_method": ["This C_O(+5) lies 0.25 eV above the lowest that was found at that charge, and so is metastable. The level between the two charges' lowest states is at 0.94 eV from the valence band's edge.", "In C_O(+5), C has left its site.", "C_O(+5) is never the lowest charge (a negative U), by at least 0.29 eV: +6 and +3 are equal at 1.06 eV from the valence band's edge.", "The search for starts, in HSE06 or r²SCAN, met a state well under its own lowest C_O(+5), at this charge or another, in which the host had rearranged further or another defect had formed. That state wasn't taken as a start.", "In C_O(+4), C has left its site.", "C_O(+4) is never the lowest charge (a negative U), by at least 0.17 eV: +6 and +3 are equal at 1.06 eV from the valence band's edge.", "The search for starts, in HSE06 or r²SCAN, met a state well under its own lowest C_O(+4), at this charge or another, in which the host had rearranged further or another defect had formed. That state wasn't taken as a start.", "At the other charge's structure C_O(+4) has a lower electronic state than the one whose values are given: by 0.05 eV in HSE06 (net spin 0 μB), 0.12 eV in DD-r²SCAN (net spin 0 μB) and 0.14 eV in HISS (net spin 0 μB).", "In HSE06, DD-r²SCAN, HISS and r²SCAN the charge correction of C_O(+5) is large or fits poorly, so the level is less sure.", "In HSE06, DD-r²SCAN and HISS the charge correction of C_O(+4) is large or fits poorly, so the level is less sure.", "In HISS the level stops moving along the line before it reaches the conduction band. An excited state, which an extended curve may follow, or other motions could still take it there, so this doesn't show that electrons are captured slowly.", "In r²SCAN the level lies outside the gap, so one of the two charges would give up its carrier to a band."]}, "run_times": ["HSE06 relaxation and search for lower electronic states in our DFT code, 4 runs (120 atoms): 20 to 43 s each on one H100.", "HSE06 in our DFT code: both charges' relaxations, the points of both curves, and the searches for lower electronic states (120 atoms): 116 s on one H100.", "HSE06 relaxation of the perfect supercell, and band edges in the primitive cell, in our DFT code (120 atoms): 16 s on one H200.", "HSE06 electron–phonon couplings with the band edges in our DFT code (120 atoms): 90 s on one H100.", "DD-r²SCAN in our DFT code: both charges' relaxations, the points of both curves, and the searches for lower electronic states (120 atoms): 151 s on one H100.", "DD-r²SCAN relaxation of the perfect supercell, and band edges in the primitive cell, in our DFT code (120 atoms): 12 s on one H200.", "HISS in our DFT code: both charges' relaxations, the points of both curves, and the searches for lower electronic states (120 atoms): 186 s on one H100.", "HISS relaxation of the perfect supercell, and band edges in the primitive cell, in our DFT code (120 atoms): 22 s on one H200.", "r²SCAN in our DFT code: both charges' relaxations, the points of both curves, and the searches for lower electronic states (120 atoms): 531 s on 32 vCPUs (Intel Xeon 6975P-C).", "r²SCAN relaxation of the perfect supercell, and band edges in the primitive cell, in our DFT code (120 atoms): 14 s on 32 vCPUs (Intel Xeon)."]}